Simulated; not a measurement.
{"material": "amorphous SiO₂/largely crystalline HfO₂ with an oxide layer of 50% Lu and 50% V", "family": "dipole layers between amorphous silica and largely crystalline hafnia", "design": {"dopant": "V", "codopant": "Lu", "share": 50}, "added_cations_1e14_per_cm2": {"Lu": 3.63, "V": 3.63}, "method": "Learned potentials made this structure. NEP89 quenched the two films, and PET-MAD relaxed them, and then, with every mass set to 25 u, melted the middle of the stack at 5000 K, held it at 3200 K for 4.5 ps, cooled it to 1400 K in 9 ps and then to 100 K, and relaxed it. r²SCAN at 500 eV (PAW, Γ point, dipole correction) then relaxed it for up to 12 steps, towards 0.12 eV/Å. Atoms tagged 0 stayed where the potentials put them, and those tagged 2 moved as one body. The undoped stacks' and crystalline oxides' values were calculated beforehand in the DFT code, with the same PAW files. A threshold shift is the vacuum step of a blank, which is the same stack with a layer of HfO₂, less this stack's.", "check_against_measurements": "This method missed its check: for six elements, differences between mean shifts were 0.32 V off, where 0.25 was allowed and predicting no change gives 0.44. That supports a large change's direction, and not its size. The other quantities are unchecked. No measured shift was compared for Lu. No measured shift was compared for V.", "limits": "There is no silicon channel, gate metal or fixed charge, and the layer was put at the interface by hand. The potentials have no explicit long-range electrostatics. PET-MAD's energies favour large dipoles more than r²SCAN's do, so it probably exaggerates differences between layers. The slab's free faces can set its gap. The melt's height is fixed by an assumed volume for each oxide, which the added thickness mostly repeats.", "note": "This is one small glass. Its step scatters from glass to glass by 0.6 to 1.2 V, depending on the layer, so only the mean of many is a prediction. A state's shares are as the DFT code divides it among the atoms, and another division would give other shares.", "zero_of_the_shifts": "The blank only adds HfO₂ to HfO₂, which should shift nothing, yet its vacuum step lies 0.26 ± 0.05 V from that of the stack with no layer, for an unknown cause. So the zero of these shifts is unsure by about that much, and those from the blank were mostly more negative than the measured ones. This layer's mean shift is negative from the blank and positive from the stack with no layer, so the calculation doesn't show which way it moves a threshold.", "threshold_shift_of_all_cells_V": {"mean": -0.132, "standard_error": 0.076, "cells": 128, "mean_from_the_stack_with_no_layer": 0.132}, "r2SCAN": {"vacuum_step_hafnia_less_silica_eV": -0.34, "slab_gap_eV": 2.412, "highest_filled_state_shares": {"O": 0.94, "Si": 0.0, "Hf": 0.06, "V": 0.0, "Lu": 0.0}, "lowest_empty_state_shares": {"O": 0.28, "Si": 0.02, "Hf": 0.01, "V": 0.68, "Lu": 0.01}, "threshold_shift_V": -0.751, "largest_force_left_eV_per_angstrom": 0.294, "dopants": {"Lu": {"effective_coordination_number": 5.39, "oxygen_bond_angstrom": 2.198, "share_of_its_oxygens_on_Si": 0.25, "share_of_its_oxygens_on_Hf": 0.6}, "V": {"effective_coordination_number": 3.64, "oxygen_bond_angstrom": 1.706, "share_of_its_oxygens_on_Si": 0.25, "share_of_its_oxygens_on_Hf": 0.5}}, "Si_O_Si_bridges": 43, "oxygens_on_one_Si": 10, "O_O_bonds": 0}, "structure_from_the_learned_potentials": {"cell_angstrom": [10.5, 10.5, 30.0], "elements": "O O O Si O O Si Si O O O O O O Si O O Si Si O O O Si O O Si Si Si Si O O O Si Si O O O O O O O O O Si O Si O O O O O O Si Si Si O Si O Si O Si O O Si O Si Si O O O O O O O Hf Hf O O O Hf O O O Hf O Hf Hf O O O O Hf O Hf O O Hf O Hf O Hf O O Hf O Hf O O O O O O Hf O O O O Hf Hf Hf O O O O O Hf O Hf O O O Hf Hf Hf O O Hf O Hf O O O O O O O O V O O V O O O O Lu Lu Lu Lu V O O O V O O O O", "tags": "010101000100110001111001111100000010100001110011001100111000000011110011212111122111122221111111211112222122122221112211222111121211211221221121111111111111111111111111", "positions_angstrom": [[1.491, 1.993, 8.996], [2.8, 3.777, 10.636], [9.067, 2.102, 5.49], [9.188, 1.59, 16.913], [9.126, 8.83, 7.648], [4.863, 5.2, 11.901], [10.117, 4.784, 8.372], [3.852, 3.66, 6.659], [1.049, 8.034, 7.714], [4.57, 9.262, 10.293], [8.272, 7.332, 5.647], [5.706, 0.946, 8.217], [7.12, 2.159, 9.995], [0.365, 10.195, 8.728], [5.2, 6.271, 7.273], [8.322, 10.027, 5.452], [3.523, 3.583, 8.219], [0.931, 0.682, 9.82], [3.476, 4.415, 11.969], [0.164, 4.337, 12.597], [9.133, 9.114, 11.975], [2.605, 4.09, 5.746], [10.39, 8.672, 8.65], [2.103, 10.392, 10.638], [9.048, 6.351, 11.828], [7.393, 2.443, 11.578], [8.817, 0.035, 11.247], [9.636, 4.812, 11.496], [1.323, 4.971, 6.121], [8.034, 4.657, 5.844], [4.728, 7.453, 6.268], [4.507, 6.543, 8.721], [7.152, 0.854, 8.968], [3.943, 8.838, 6.563], [2.934, 7.407, 10.675], [4.949, 4.838, 6.569], [10.153, 4.749, 9.972], [9.481, 3.463, 7.668], [6.614, 1.457, 5.771], [8.233, 0.871, 7.749], [0.058, 4.29, 5.382], [7.786, 10.223, 9.991], [1.687, 7.84, 16.342], [3.906, 7.952, 9.46], [1.112, 4.947, 7.749], [1.286, 8.006, 6.102], [10.173, 0.865, 10.833], [3.915, 1.507, 9.918], [4.82, 10.1, 6.137], [6.773, 6.34, 7.534], [8.261, 3.908, 11.605], [10.157, 7.844, 9.98], [9.26, 3.594, 6.05], [5.319, 1.043, 6.626], [2.932, 2.722, 9.431], [3.142, 7.819, 13.521], [3.72, 0.099, 10.715], [9.29, 6.03, 7.732], [9.034, 8.709, 6.023], [0.013, 8.662, 5.374], [8.076, 6.075, 6.651], [2.578, 8.879, 5.713], [1.52, 6.485, 5.624], [8.101, 0.973, 6.126], [0.829, 3.375, 15.091], [2.414, 7.164, 12.239], [9.915, 7.75, 11.577], [0.837, 7.612, 12.302], [3.565, 8.89, 8.142], [4.25, 2.17, 6.23], [2.18, 3.326, 17.527], [10.328, 0.98, 15.951], [6.911, 5.428, 23.92], [4.852, 5.087, 18.233], [4.198, 5.665, 24.02], [3.415, 8.777, 20.105], [4.51, 3.148, 20.004], [3.291, 9.512, 21.965], [7.457, 7.291, 19.499], [4.315, 1.762, 24.059], [8.222, 0.313, 24.062], [9.919, 10.444, 19.909], [8.219, 1.505, 21.77], [8.797, 8.866, 20.114], [7.028, 4.351, 20.671], [6.98, 7.355, 23.234], [1.416, 3.621, 22.451], [5.277, 7.378, 24.453], [10.496, 3.545, 24.039], [7.117, 10.089, 20.244], [8.545, 9.121, 15.196], [6.172, 3.52, 18.948], [6.943, 4.665, 14.859], [0.782, 4.152, 18.777], [2.092, 5.78, 18.417], [9.689, 3.871, 20.07], [9.573, 9.135, 23.855], [7.366, 5.07, 18.222], [1.63, 1.713, 16.191], [4.545, 10.463, 19.362], [3.332, 1.561, 19.193], [8.039, 8.113, 24.626], [8.326, 6.238, 22.089], [9.189, 5.165, 23.614], [5.706, 2.012, 22.626], [6.421, 0.302, 18.534], [2.729, 2.172, 22.978], [4.909, 5.452, 22.205], [0.251, 1.922, 21.85], [2.344, 5.078, 23.457], [2.993, 0.054, 24.219], [8.498, 9.069, 22.145], [6.4, 3.934, 22.472], [3.792, 9.312, 15.679], [2.573, 7.027, 21.086], [10.04, 5.653, 14.874], [10.272, 6.825, 24.1], [4.188, 8.992, 23.689], [3.373, 4.98, 16.703], [9.337, 1.802, 20.114], [4.646, 3.712, 24.534], [5.506, 0.073, 24.18], [8.034, 3.352, 23.518], [5.205, 1.216, 14.514], [9.491, 8.529, 17.802], [8.661, 5.686, 20.005], [10.011, 5.558, 18.024], [9.4, 1.857, 23.396], [7.517, 2.015, 19.25], [0.221, 0.407, 24.007], [4.658, 7.39, 19.412], [6.062, 6.89, 18.015], [6.842, 0.172, 22.554], [0.752, 7.438, 18.116], [2.214, 0.812, 20.547], [2.892, 7.405, 23.915], [1.702, 0.276, 22.486], [8.271, 2.818, 16.351], [1.308, 6.882, 22.708], [5.813, 8.826, 22.286], [2.529, 0.762, 17.591], [0.13, 5.234, 22.116], [0.85, 8.851, 22.822], [2.528, 1.102, 14.495], [3.517, 3.139, 13.008], [4.348, 6.83, 16.337], [10.07, 7.227, 20.073], [3.886, 1.508, 13.575], [7.572, 7.059, 16.519], [8.155, 0.355, 17.288], [8.141, 8.772, 16.68], [6.434, 9.002, 17.534], [4.111, 0.386, 12.257], [2.386, 5.537, 12.481], [2.206, 5.553, 15.113], [8.507, 5.082, 16.305], [6.154, 2.764, 15.577], [6.656, 4.951, 12.86], [3.665, 5.438, 20.173], [3.174, 7.894, 15.413], [5.549, 2.017, 17.652], [1.838, 8.729, 19.03], [1.948, 3.962, 20.459], [0.85, 4.817, 14.28], [4.311, 3.666, 15.72], [8.103, 1.124, 12.209], [10.157, 2.275, 18.122], [6.258, 2.908, 12.59]]}, "structure_after_r2SCAN": {"cell_angstrom": [10.5, 10.5, 30.0], "elements": "O O O Si O O Si Si O O O O O O Si O O Si Si O O O Si O O Si Si Si Si O O O Si Si O O O O O O O O O Si O Si O O O O O O Si Si Si O Si O Si O Si O O Si O Si Si O O O O O O O Hf Hf O O O Hf O O O Hf O Hf Hf O O O O Hf O Hf O O Hf O Hf O Hf O O Hf O Hf O O O O O O Hf O O O O Hf Hf Hf O O O O O Hf O Hf O O O Hf Hf Hf O O Hf O Hf O O O O O O O O V O O V O O O O Lu Lu Lu Lu V O O O V O O O O", "tags": "010101000100110001111001111100000010100001110011001100111000000011110011212111122111122221111111211112222122122221112211222111121211211221221121111111111111111111111111", "positions_angstrom": [[1.491, 1.993, 8.996], [2.712, 3.752, 10.584], [9.067, 2.102, 5.49], [8.728, 2.082, 16.482], [9.126, 8.83, 7.648], [4.93, 5.172, 11.453], [10.117, 4.784, 8.372], [3.852, 3.66, 6.659], [1.049, 8.034, 7.714], [4.48, 9.226, 10.362], [8.272, 7.332, 5.647], [5.706, 0.946, 8.217], [7.056, 2.137, 10.023], [0.35, 10.195, 8.732], [5.2, 6.271, 7.273], [8.322, 10.027, 5.452], [3.523, 3.583, 8.219], [0.888, 0.701, 9.824], [3.532, 4.476, 11.777], [0.073, 4.555, 12.663], [9.071, 9.099, 11.947], [2.605, 4.09, 5.746], [10.39, 8.672, 8.65], [2.024, 10.397, 10.662], [8.838, 6.327, 11.649], [7.384, 2.453, 11.6], [8.763, 0.038, 11.247], [9.613, 4.832, 11.434], [1.323, 4.971, 6.121], [8.034, 4.657, 5.844], [4.728, 7.453, 6.268], [4.507, 6.543, 8.721], [7.152, 0.854, 8.968], [3.943, 8.838, 6.563], [2.705, 7.454, 10.479], [4.949, 4.838, 6.569], [10.246, 4.777, 9.965], [9.481, 3.463, 7.668], [6.614, 1.457, 5.771], [8.233, 0.871, 7.749], [0.058, 4.29, 5.382], [7.753, 10.206, 9.978], [1.227, 8.337, 15.872], [3.853, 7.951, 9.442], [1.112, 4.947, 7.749], [1.286, 8.006, 6.102], [10.1, 0.889, 10.807], [3.887, 1.457, 9.915], [4.82, 10.1, 6.137], [6.773, 6.34, 7.534], [8.334, 3.839, 11.445], [10.063, 7.826, 9.934], [9.26, 3.594, 6.05], [5.319, 1.043, 6.626], [2.931, 2.688, 9.414], [2.922, 8.101, 13.213], [3.641, 0.085, 10.782], [9.29, 6.03, 7.732], [9.034, 8.709, 6.023], [0.013, 8.662, 5.374], [8.076, 6.075, 6.651], [2.578, 8.879, 5.713], [1.52, 6.485, 5.624], [8.101, 0.973, 6.126], [-0.065, 4.205, 15.502], [2.289, 7.188, 12.059], [9.771, 7.716, 11.51], [0.663, 7.385, 12.211], [3.565, 8.89, 8.142], [4.25, 2.17, 6.23], [1.965, 3.803, 17.234], [9.8, 1.53, 15.413], [6.45, 6.027, 23.475], [4.469, 5.668, 17.924], [3.738, 6.264, 23.575], [3.019, 9.346, 19.687], [4.138, 3.726, 19.642], [2.824, 10.119, 21.52], [7.098, 7.822, 19.105], [3.855, 2.361, 23.614], [7.762, 0.912, 23.617], [9.548, 10.991, 19.534], [7.772, 2.086, 21.317], [8.391, 9.44, 19.699], [6.677, 4.88, 20.259], [6.52, 7.954, 22.788], [0.956, 4.22, 22.005], [4.816, 7.977, 24.008], [10.036, 4.144, 23.594], [6.7, 10.636, 19.776], [8.056, 9.646, 14.756], [5.779, 4.052, 18.533], [6.792, 5.219, 14.383], [0.426, 4.711, 18.323], [1.69, 6.337, 17.97], [9.314, 4.388, 19.547], [9.112, 9.734, 23.41], [6.968, 5.601, 17.823], [1.056, 2.255, 15.993], [4.112, 11.015, 18.94], [2.959, 2.158, 18.734], [7.579, 8.712, 24.181], [7.865, 6.837, 21.644], [8.728, 5.764, 23.168], [5.245, 2.611, 22.181], [5.975, 0.845, 18.088], [2.269, 2.771, 22.532], [4.448, 6.051, 21.76], [-0.204, 2.526, 21.409], [1.884, 5.677, 23.012], [2.533, 0.653, 23.774], [8.037, 9.668, 21.699], [5.94, 4.533, 22.026], [3.255, 9.913, 15.176], [2.129, 7.616, 20.659], [9.617, 6.481, 14.551], [9.811, 7.424, 23.654], [3.728, 9.591, 23.244], [3.11, 5.524, 16.4], [8.929, 2.339, 19.684], [4.185, 4.311, 24.089], [5.046, 0.672, 23.734], [7.573, 3.951, 23.073], [4.778, 1.506, 14.639], [9.092, 9.103, 17.368], [8.311, 6.227, 19.642], [9.619, 6.153, 17.662], [8.94, 2.456, 22.951], [7.133, 2.54, 18.779], [-0.24, 1.006, 23.562], [4.28, 7.964, 19.043], [5.702, 7.455, 17.675], [6.382, 0.771, 22.108], [0.339, 8.009, 17.722], [1.809, 1.505, 20.108], [2.431, 8.004, 23.47], [1.242, 0.875, 22.041], [7.791, 3.344, 16.042], [0.848, 7.482, 22.263], [5.353, 9.425, 21.841], [1.998, 1.222, 17.237], [-0.37, 5.815, 21.631], [0.39, 9.45, 22.377], [2.021, 1.776, 14.276], [3.71, 3.238, 12.842], [3.91, 7.431, 16.021], [9.694, 7.827, 19.678], [3.565, 1.659, 13.562], [7.178, 7.58, 16.146], [7.711, 0.846, 16.85], [7.713, 9.3, 16.259], [6.001, 9.522, 17.112], [3.939, 0.448, 12.326], [2.548, 5.625, 12.308], [1.793, 5.961, 14.828], [8.165, 5.609, 16.005], [5.877, 3.313, 15.004], [6.745, 5.253, 12.395], [3.254, 6.025, 19.795], [2.76, 8.418, 15.057], [5.053, 2.562, 17.304], [1.472, 9.293, 18.562], [1.514, 4.602, 20.03], [0.296, 5.351, 14.318], [4.21, 4.433, 15.346], [8.032, 1.105, 12.215], [9.822, 2.681, 17.648], [6.388, 3.079, 12.675]]}, "run_times": ["melt and quench of 2 cells with the learned potential PET-MAD, 64 runs (168 atoms): 2,407 to 5,410 s each on 4 vCPUs (AMD EPYC, Intel Xeon).", "r²SCAN relaxation, 128 runs (168 atoms): 108 to 1,601 s each on 16 vCPUs (AMD EPYC, Intel Xeon).", "HSE06 single point, 4 runs (168 atoms): 664 to 1,218 s each on 16 vCPUs (AMD EPYC, Intel Xeon)."]}